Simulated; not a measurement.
{"formula": "K8PuO6", "space_group": "R-3", "property": "electric field gradients and quadrupole couplings", "method": {"name": "r²SCAN+rVV10", "program": "dft", "known_error": "These runs use the DFT code's usual PAW data, as the ground state did."}, "notes": ["The gradients are for atoms at rest. Vzz is the tensor's principal value of largest size. A coupling is the size of eQVzz/h, for the isotope's tabulated quadrupole moment Q (Stone, IAEA, INDC(NDS)-0833, 2021). A site's number counts its element's sites in the structure's order.", "Spin–orbit coupling is left out, which can move the gradients at and beside Pu. In our tests it moved some heavy elements' by next to nothing, and Bi's in Bi₂Se₃ by over half.", "The gradients are those of the magnetic state, whose order, uneven filling of the orbitals or slight distortion can give a site a gradient or an asymmetry that the structure's symmetry forbids. Where it makes a site's atoms differ, the largest is given. An NQR line leaves out the hyperfine field of that order, which would split it.", "The remaining notes are on the crystal's structure and ground state.", "A partly filled 5f shell has several states in r²SCAN, and a calculation can end in one that is up to 0.1 eV per atom above the lowest, with another gap and another ranking of the magnetic orders.", "r²SCAN+rVV10 can give a metal moments that are too large, or that the real one lacks, and can choose the wrong order."], "caution": "Some of these results are doubtful; see the notes after them.", "structure": {"cell": {"a": 6.501, "c": 30.05}, "sites": [["K", "6c", 0, 0, 0.3334], ["K", "18f", -0.0003, 0.3526, 0.9082], ["Pu", "3a", 0, 0, 0], ["O", "18f", 0.0002, 0.7383, 0.9587]], "relaxed_in": "r²SCAN+rVV10", "starting_structure": "a guess, made by putting other elements into another crystal's structure, and relaxing or resizing it with learned potentials"}, "values": {"sites": {"K1": {"Vzz_1e21_V_per_m2": 4.11, "asymmetry": 0.0, "Vzz_axis": "along c", "isotope": "39K", "quadrupole_coupling_size_MHz": 6.0, "highest_NQR_line_MHz": 3.0}, "K2": {"Vzz_1e21_V_per_m2": -3.52, "asymmetry": 0.06, "Vzz_axis": "at 33° to its shortest bond (to O)", "isotope": "39K", "quadrupole_coupling_size_MHz": 5.13, "highest_NQR_line_MHz": 2.57}, "Pu": {"Vzz_1e21_V_per_m2": null}, "O": {"Vzz_1e21_V_per_m2": 4.0, "asymmetry": 0.45, "isotope": "17O", "quadrupole_coupling_size_MHz": 2.48, "highest_NQR_line_MHz": 0.717}}}, "ground_state": {"method": "r²SCAN+rVV10", "program": "dft", "energy_above_hull_meV_per_atom": 18, "magnetic_order": "ferromagnetic", "kind_of_order_is_decided_in_this_method": false}, "notes_on_the_results": {"notes": ["In 10²¹ V/m², Vzz comes out as +2.6 (asymmetry 0.05) at Pu. That isn't given as a value, since the f shell may be partly filled, and this calculation can't be relied on for which of its orbitals are filled.", "At O, a coarser mesh of k-points may change the gradient by up to a quarter, or by 0.04 × 10²¹ V/m² where it is small.", "The remaining notes are on the crystal's structure and ground state.", "The ground state's moments on plutonium are the spins alone, without the orbital moments that spin–orbit coupling brings. The real moments on plutonium, and their order, may be quite different, or they may vanish.", "The magnetic order is undecided, since the lowest states are too close to rank with confidence.", "A distortion to a lower symmetry strains the crystal by up to 0.3% and shifts atoms by up to 0.01 Å, which is averaged out in the structure that is given.", "r²SCAN puts the filled 5f levels of plutonium too high and the empty ones too low, which can close a gap, and then makes its magnetic order unreliable. Such salts are usually insulators, so the real crystal may well have a gap.", "The moments vanish in a run with spin–orbit coupling, so the magnetic order that is given may exist only without it."]}, "run_times": {"this_property": ["r²SCAN+rVV10 single point with electric field gradients (15 atoms, 500 k-points, spin-polarised): 6.3 min on 16 vCPUs (Intel Xeon).", "r²SCAN+rVV10 single point with electric field gradients on a coarser k-mesh as a check (15 atoms, 256 k-points, spin-polarised): 3.4 min on 16 vCPUs (Intel Xeon).", "Together these used 2.6 vCPU-hours."]}}